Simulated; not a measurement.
{"title": "A matched pair for the selective deposition of Mo: MoCl₅, with no inhibitor, on Mo(110) and on hydroxylated cristobalite", "precursor": "MoCl₅ [molybdenum pentachloride]", "co-reactant": "H₂ [hydrogen]", "series": ["Selective deposition: each precursor, with no inhibitor, on two surfaces. The first is bare Mo(110), and the second is α-cristobalite SiO₂(101) with 4.9 single silanols per nm²", "Selective deposition: MoCl₅ [molybdenum pentachloride], with no inhibitor, on two surfaces. The first is bare Mo(110), and the second is each member in turn"], "method": "Plane-wave PAW DFT, on periodic slabs. Learned potentials quenched any glass and proposed the poses and paths, and r²SCAN+rVV10 refined the lowest, so it gives the structures, bond lengths and charges. The other functionals' energies are single points on those structures, with hybrids only where the slab has a gap. A lower pose or path may exist, and only a few sorts of first reaction were searched.", "known_errors": "Such calculations failed our test of whether they predict a measured selectivity. A kinetic rule, which we fixed beforehand, turned their energies into a call of growth on one surface, on the other, or with no selectivity. It was right for 22 of 50 published cases (44%), where always saying “no selectivity” is right for 25. Of the 25 selective cases it got 6 and had 3 backwards, and it called 9 of the other 25 selective. Where all the functionals agreed it was right for 19 of 38. On 24 further cases it got 11, as does that same guess. This tests the slabs, the energies and that rule together, and says nothing of any one energy's accuracy. The simpler comparisons of rates that are given here weren't tested themselves, and neither they nor the methods' agreement should be read as a forecast of whether or where a film grows. Each surface is one small, ideal patch, which is taken to stay as it is. A rate is that of the most reactive site that was found, however scarce, so a face with few such sites can seem as reactive as one with many. Steps, grain boundaries, dirt, later reactions, the precursor's decomposition in the gas and the growth of nuclei are left out, so a ratio of first steps' rates isn't a film's selectivity. This method's transition states missed our check against measurements: r²SCAN+rVV10 put 18 of 19, mostly of small molecules on silicon and metals, lower against the gas than experiments do, and was off by 0.38 eV on average (76% of their mean size, or 3.7 decades in a rate at 250 °C), and rev-vdW-DF2 by 0.30 eV (59%). A second check judged r²SCAN+rVV10's mean errors by pass marks that we fixed beforehand. Its measurements are mostly of small molecules, and its desorptions mostly of weakly bound ones, near 200 K. The 55 free-energy barriers to desorption from metals were 22% off, mostly too high, which passes, but is no better than guessing one value for all (rev-vdW-DF2 was 30% off, mostly too low, and misses). Without Au and Ag r²SCAN+rVV10's error is 32%, which would miss. The 31 on bare oxides and graphite were 18% off, which passes (rev-vdW-DF2 was 29% off, and misses). The 20 prefactors of desorption were 1.5 decades off, mostly too high, which only just passes, but is no better than guessing one value for all. The 16 free-energy barriers to a first reaction on metals were 26% off, mostly too low, which misses (rev-vdW-DF2 was 26% off, mostly too low, and misses). The 14 free-energy barriers to a layer's decomposition on metals were 51% off, mostly too high, which misses, and is no better than guessing one value for all (rev-vdW-DF2 was 50% off, and misses). The worst was four times too high, in a perfect layer that left its fragments no free site, and 3 more layers gave no value. The 10 chances that a precursor reacts at a collision were 4.2 decades off, too high in 8, which misses, and is no better than guessing one value for all (rev-vdW-DF2 was 4.0 decades off, too high in 8, and misses). About half of those references are our estimates from the dose that saturates a face, whereas the calculation is for its best site. The 12 chances that H₂ or CH₄ reacts at a collision with a metal were 1.6 decades off, too high in 12, which passes (rev-vdW-DF2 was 1.0 decades off, too high in 10, and passes). The 43 full layers' densities were 27% off, which misses. On metals the outcome was right for 42 of 43 molecules that react on heating, and 18 of 27 that leave whole, which misses. Another 5 of its slowest cases hadn't ended. No rate was checked for a precursor of Mo, Ru or Hf, on a native oxide, or for any precursor on a layer.", "definitions": "Energies are electronic ones, in eV, with no zero-point term. A binding energy, a top and a reaction energy count from the surface and the molecule apart, and are negative where they lie lower. A reaction's top is its highest saddle, or what stands in for one, and its products may lie higher still. Its barrier is that top above the whole molecule's bound state, as it's given. No barrier was searched between that state and the gas or a path's start, so the desorption barrier is taken as the binding's size. A reaction's values are those of the site where its path was followed, and its product may lie lower at another. A table of the fastest reaction's rates takes each method's own fastest at each temperature. Where an earlier saddle is given, though, it does lie between the gas and the bound state, and the top is the highest after it. A star marks what is bound to the surface, and ·H a molecule or ligand that has taken up a hydrogen.", "rates": {"about": "Rates are by transition-state theory, from each named method's energies on r²SCAN+rVV10's structures, with a value for each temperature. The spread is the range of the methods' logarithms. rev-vdW-DF2 and optB88-vdW are close kin, so their agreement shows little. Gases are ideal, with their translation, rigid rotation, symmetry number and spin. Calculated vibrations are r²SCAN+rVV10's harmonic ones, of the whole molecule and of the surface's light atoms that it engages. A small imaginary one counts as real, and any under 50 cm⁻¹ is raised to that. Every site is taken to cover 0.2 nm², to match the calculated one, to ignore its neighbours and to trap each molecule that strikes it while it's empty. Desorption follows from that by detailed balance. Where an earlier saddle lies between the gas and the bound molecule, desorption has to cross that too. “At once” marks a constant over kT/h, about 10¹³ s⁻¹, where this theory fails and no spread is given. A reaction's rate is how fast an unreacted site is converted for good, if that were its only reaction. A product can fall back until its by-product leaves, or until a further step uses it up, which is assumed to take a second. Only the time that a site spends unreacted is counted, so a rate can exceed that step's. A reaction with no barrier, whose product lies below the bound molecule, is taken straight from the gas, with no wait as that molecule, so its rate is an upper limit. An H atom that splits off an arriving molecule on a metal is assumed not to return. The rate includes the wait for a molecule, so it can't exceed the collisions, and methods that all reach that limit may still differ on the barrier. Tunnelling, other conformers and a weakly bound molecule's free gliding are left out, so the spread isn't the whole error. These are single steps on an ideal face, and not rates of growth.", "celsius": [250, 400, 550], "pressures_Pa": {"precursor": 10, "co-reactant": 100}}, "surfaces": {"Mo(110)": {"is": "bare Mo(110)", "work_function_eV": {"r²SCAN+rVV10": 4.74}}, "hydroxylated cristobalite": {"is": "α-cristobalite SiO₂(101) with 4.9 single silanols per nm²", "slab's_band_edges_from_the_vacuum_eV": {"r²SCAN+rVV10": {"highest_filled": -8.31, "lowest_empty": -1.59}, "HSE06-D3(BJ)": {"highest_filled": -9.17, "lowest_empty": -1.4}}}}, "precursor_on_the_clean_surfaces": {"Mo(110)": {"cell": "1.12 nm², 64 atoms before the gas, 3×3 k-points and 510 eV", "doubts": ["Some of these results are doubtful; see the notes after them."], "whole_molecule": {"held_by": "4 bonds between its Mo and the face's Mo and 8 bonds between its Cl and the face's Mo", "shortest_distances_Å": {"its Mo to the face's Mo": 2.58, "its Cl to the face's Mo": 2.41}, "its_most_stretched_bond": "Mo–Cl, by 16%", "bader_charge_of_the_bound_molecule_e": -1.8, "binding_energy_eV": {"r²SCAN+rVV10": -6.78, "rev-vdW-DF2": -6.31, "optB88-vdW": -6.23, "spread": "0.55 eV (8%)"}, "vibrations": "calculated", "desorption": {"log10_prefactor_per_second_at_400_C": 17.4, "log10_rate_constant_per_second": {"r²SCAN+rVV10": [-46.6, -32.3, -23.3], "rev-vdW-DF2": [-42.0, -28.8, -20.4], "optB88-vdW": [-41.3, -28.2, -19.9], "spread": [5.3, 4.1, 3.4]}}}, "fastest_reaction_by_r²SCAN+rVV10_at_400_C": {"equation": "MoCl₅ → MoCl₄* + Cl*", "doubts": ["Some of these results are doubtful; see the notes after them."], "sort": "scission of its Mo–Cl bond", "bader_charge_of_the_gas's_atoms_at_its_end_e": -2.19, "reaction_energy_eV": {"r²SCAN+rVV10": -7.56, "rev-vdW-DF2": -6.98, "optB88-vdW": -6.85, "spread": "0.71 eV (9%)"}, "vibrations": "calculated", "notes_on_the_results": {"doubts": ["No barrier was found on the path to its product, so its rate is an upper limit."]}}, "log10_rate_of_the_fastest_reaction_per_site_per_second": {"r²SCAN+rVV10": [4.1, 4.1, 4.0], "rev-vdW-DF2": [4.1, 4.1, 4.0], "optB88-vdW": [4.1, 4.1, 4.0], "spread": [0.0, 0.0, 0.0]}, "notes_on_the_results": {"doubts": ["The search for poses also met a reacted state (MoCl₅ → MoCl₃* + Cl* + Cl*) at about -7.7 eV in r²SCAN+rVV10, below the bound molecule and every product on the surface that is given. No path to it is given, so the molecule may be held more firmly than these values and rates suggest."]}}, "hydroxylated cristobalite": {"cell": "1.63 nm², 112 atoms before the gas, 1×1 k-points and 540 eV", "doubts": ["Some of these results are doubtful; see the notes after them."], "whole_molecule": {"held_by": "1 bond between its Mo and the face's O and 4 hydrogen bonds between its Cl and the face's H", "shortest_distances_Å": {"its Mo to the face's O": 1.86, "its Cl to the face's H": 1.83}, "its_most_stretched_bond": "Mo–Cl, by 13%", "bader_charge_of_the_bound_molecule_e": -0.26, "binding_energy_eV": {"r²SCAN+rVV10": -1.05, "rev-vdW-DF2": -0.86, "optB88-vdW": -1.07, "HSE06-D3(BJ)": -1.16, "spread": "0.30 eV (29%)"}, "vibrations": "calculated and estimated", "desorption": {"log10_prefactor_per_second_at_400_C": 12.7, "log10_rate_constant_per_second": {"r²SCAN+rVV10": [6.9, 8.2, 9.0], "rev-vdW-DF2": [7.0, 8.2, 9.1], "optB88-vdW": [7.0, 8.3, 9.1], "HSE06-D3(BJ)": [6.3, 7.7, 8.6], "spread": [0.7, 0.6, 0.5]}}}, "fastest_reaction_by_r²SCAN+rVV10_at_400_C": {"equation": "O–H* + MoCl₅ → O–MoCl₄* + HCl", "doubts": ["Some of these results are doubtful; see the notes after them."], "sort": "exchange of its Cl with the face's O–H", "lengths_at_its_top_Å": {"O–H, parting": 1.3, "H–Cl, forming": 1.49, "Mo–O, forming": 1.85}, "earlier_saddle_on_the_way_to_the_bound_molecule_eV": {"r²SCAN+rVV10": -0.44, "rev-vdW-DF2": -0.26, "optB88-vdW": -0.48, "HSE06-D3(BJ)": -0.49, "spread": "0.23 eV (52%)"}, "barrier_eV": {"r²SCAN+rVV10": 0.06, "rev-vdW-DF2": 0.04, "optB88-vdW": 0.04, "HSE06-D3(BJ)": 0.08, "spread": "0.04 eV"}, "top_eV": {"r²SCAN+rVV10": -0.99, "rev-vdW-DF2": -0.82, "optB88-vdW": -1.03, "HSE06-D3(BJ)": -1.08, "spread": "0.26 eV (26%)"}, "reaction_energy_with_the_by_product_in_the_gas_eV": {"r²SCAN+rVV10": -0.53, "rev-vdW-DF2": -0.44, "optB88-vdW": -0.62, "HSE06-D3(BJ)": -0.75, "spread": "0.31 eV (58%)"}, "desorption_barrier_of_the_by_product_eV": {"r²SCAN+rVV10": 0.48, "rev-vdW-DF2": 0.4, "optB88-vdW": 0.45, "HSE06-D3(BJ)": 0.35, "spread": "0.13 eV (27%)"}, "vibrations": "calculated", "log10_prefactor_per_second_at_400_C": 12.7, "notes_on_the_results": {"doubts": ["Its path starts from a form in which a proton has moved. The one way there that DFT traced has a saddle above the rest of its path, at about -0.44 eV in r²SCAN+rVV10. The bound molecule lies behind that too, so it counts in the rate from the gas, but not in the barrier from there. Another way might be lower."]}}, "log10_rate_of_the_fastest_reaction_per_site_per_second": {"r²SCAN+rVV10": [2.2, 1.3, 0.7], "rev-vdW-DF2": [0.4, -0.1, -0.4], "optB88-vdW": [2.5, 1.5, 0.9], "HSE06-D3(BJ)": [2.7, 1.6, 1.0], "spread": [2.3, 1.7, 1.4]}, "notes_on_the_results": {"doubts": ["One of the face's protons moved to, or well towards, another atom under the bound molecule. The binding includes that, and no barrier to it was searched for."]}}}, "co_reactant_on_the_clean_surface": {"Mo(110)": {"cell": "1.12 nm², 64 atoms before the gas, 3×3 k-points and 510 eV", "whole_molecule": {"held_by": "2 bonds between its H and the face's Mo", "shortest_distances_Å": {"its H to the face's Mo": 1.88}, "its_most_stretched_bond": "H–H, by 17%", "bader_charge_of_the_bound_molecule_e": -0.17, "binding_energy_eV": {"r²SCAN+rVV10": -0.5, "rev-vdW-DF2": -0.4, "optB88-vdW": -0.35, "spread": "0.15 eV (30%)"}, "vibrations": "calculated", "desorption": {"log10_prefactor_per_second_at_400_C": 14.4, "log10_rate_constant_per_second": {"r²SCAN+rVV10": [10.2, 11.2, 11.7], "rev-vdW-DF2": [11.1, 11.9, 12.3], "optB88-vdW": [11.6, 12.3, 12.6], "spread": [1.4, 1.1, 0.9]}}}, "fastest_reaction_by_r²SCAN+rVV10_at_400_C": {"equation": "H₂ → H* + H*", "doubts": ["Some of these results are doubtful; see the notes after them."], "sort": "scission of its H–H bond", "lengths_at_its_top_Å": {"H–H, parting": 1.06}, "bader_charge_of_the_gas's_atoms_at_its_end_e": -0.98, "barrier_eV": {"r²SCAN+rVV10": 0.05, "rev-vdW-DF2": 0.07, "optB88-vdW": 0.08, "spread": "0.03 eV"}, "top_eV": {"r²SCAN+rVV10": -0.45, "rev-vdW-DF2": -0.34, "optB88-vdW": -0.27, "spread": "0.18 eV (40%)"}, "reaction_energy_eV": {"r²SCAN+rVV10": -1.62, "rev-vdW-DF2": -1.41, "optB88-vdW": -1.33, "spread": "0.29 eV (18%)"}, "vibrations": "calculated", "log10_prefactor_per_second_at_400_C": 13.0, "notes_on_the_results": {"doubts": ["By r²SCAN+rVV10 at 400 °C its H could return within a second, so its rate holds only if that H is carried off."]}}, "log10_rate_of_the_fastest_reaction_per_site_per_second": {"r²SCAN+rVV10": [6.2, 6.2, 6.1], "rev-vdW-DF2": [6.2, 6.1, 6.0], "optB88-vdW": [6.2, 6.0, 5.9], "spread": [0.0, 0.2, 0.2]}}}, "comparison": {"about": "These are calculated steps on ideal slabs, and no forecast of whether or where a film grows, even where the methods agree. A rule that we built on such steps called 22 of 50 published cases of selective deposition rightly (44%), where always saying “no selectivity” gets 25. What follows comes from the same states as the rates above. The precursor's uptake is how often an empty site gains it for at least a second. Where the bound molecule stays that long, every collision is assumed to count, less any that a calculated saddle before that state turns back. Otherwise it's the collisions times the chance of its likeliest reaction that leaves its central atom there. It has a range where a product can fall back or carry that atom off, or where the whole molecule, if it ignored its neighbours, would fill most sites but leaves within a second, as the further step that uses that state up takes a second or no time. Where r²SCAN+rVV10 has a by-product leave within that second, its calculated exit is the further step, and gives no range.", "log10_of_the_precursor's_uptake_on_Mo(110)_over_that_on_hydroxylated cristobalite": {"r²SCAN+rVV10": [1.9, 2.8, 3.3], "rev-vdW-DF2": [3.7, 4.2, 4.5], "optB88-vdW": [1.6, 2.6, 3.1], "spread": [2.1, 1.6, 1.4]}, "at_400_C": "By r²SCAN+rVV10, on Mo(110) the precursor binds by 6.8 eV and stays, and is assumed to be taken up at every collision, which is an upper limit, as any barrier on its way in is left out. On hydroxylated cristobalite the precursor is taken up by reacting (O–H* + MoCl₅ → O–MoCl₄* + HCl), at about 10^1 s⁻¹. On hydroxylated cristobalite that reaction may have an easier way than the one that is given, so the rate may be too low. Its calculated uptake is at least tenfold faster on Mo(110) by all 3 methods. It's over 1 s⁻¹ on both by r²SCAN+rVV10 and optB88-vdW."}, "run_times": {"about": "Measured hours of all the calculations that this pair draws on, most of which other records share. A card is a GPU.", "programs": ["dft", "dft", "PET-MAD-S 1.6.0", "simple-dftd3 1.7"], "r²SCAN+rVV10": {"core_hours": 371.57}, "rev-vdW-DF2": {"core_hours": 16.22}, "optB88-vdW": {"core_hours": 12.96}, "HSE06-D3(BJ)": {"core_hours": 10.56}, "searches, and other runs": {"core_hours": 44.9, "card_hours": 0.04}}}